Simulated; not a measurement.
{"formula": "TlAlTe2", "space_group": "I4/mcm", "property": "effective masses", "method": {"name": "r²SCAN+rVV10 without spin–orbit coupling or phonons, as the bare bands' conductivity masses, averaged over each edge's carriers at 300 K", "program": "The DFT code and BoltzTraP2 26.3.1", "known_error": "Without spin–orbit coupling, masses in compounds of Tl, Pb, Bi, Po or At can be far off, and in our tests on two lead chalcogenides were about four times the measured ones or more."}, "notes": ["A carrier's mass is the harmonic mean over directions.", "The distance to the next band is the least at one k-point, among the states within 0.1 eV of the edge.", "Spin–orbit coupling on its heavy atoms can change the masses markedly.", "Coordinates of k are in the reciprocal axes of the conventional cell.", "The remaining notes are on the crystal's structure and ground state.", "Without spin–orbit coupling, a narrow gap in r²SCAN+rVV10 of a compound of Sb, Te, Hg or Tl can be too wide as well as too narrow.", "With spin–orbit coupling a gap in r²SCAN+rVV10 is usually too narrow, so it needn't be nearer the real one than the gap without."], "values": {"electron_mass_mₑ": 0.41, "electron_masses_by_direction_mₑ": {"in the ab plane": 0.4, "along c": 0.42}, "electron_density_of_states_mass_mₑ": 0.4, "effective_density_of_conduction_states_at_300_K_per_cm3": 6.3e+18, "conduction_bottom_at": "zone-boundary point k = (1, 0, 0)", "distance_to_the_next_conduction_band_eV": 1.5, "hole_mass_mₑ": 0.52, "hole_masses_by_direction_mₑ": {"in the ab plane": 0.36, "along c": 4.3}, "hole_density_of_states_mass_mₑ": 1.1, "effective_density_of_valence_states_at_300_K_per_cm3": 3e+19, "valence_top_at": "zone-boundary point k = (1, 0, 0)", "distance_to_the_next_valence_band_eV": 0.25}, "structure": {"cell": {"a": 8.528, "c": 6.812}, "sites": [["Tl", "4a", 0, 0, 0.25], ["Al", "4b", 0, 0.5, 0.25], ["Te", "8h", 0.1676, 0.6676, 0]], "relaxed_in": "r²SCAN+rVV10", "starting_structure": "a calculated one, made by putting other elements into a structure from the Materials Project or the Crystallography Open Database and relaxing it with the learned potential PET-OMat"}, "ground_state": {"method": "r²SCAN+rVV10", "program": "dft", "energy_above_hull_meV_per_atom": 0, "magnetic_order": "none"}, "run_times": {"this_property": ["r²SCAN+rVV10 single point with band energies, 2 runs (8 atoms, 96 k-points): 9 s (bands at 1 k-point) and 12 s (bands at 30 k-points) on 4 vCPUs (Intel Xeon).", "r²SCAN+rVV10 single point with band energies, 5 runs (8 atoms, 96 k-points): from 7 s (bands at 320 k-points) to 27 s (bands at 104 k-points) on 16 vCPUs, summing to 67 s.", "BoltzTraP2, band interpolation and Boltzmann transport (8 atoms, 3 bands, 383 irreducible k-points): 8 s on 4 vCPUs (AMD EPYC).", "Together these used 20 vCPU-minutes."]}}